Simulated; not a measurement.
{"material": "amorphous Si₈₂C₁₃H₅ at 2.336 g/cm³", "family": "covalent amorphous films", "design": {"base": "Si", "second": "H", "second_percent": 5, "third": "C", "third_percent": 13, "fourth": null, "fourth_percent": 0, "packing": 99}, "nominal_atomic_percent": {"C": 13.0, "H": 5.0, "Si": 82.0}, "method": "One cell of this glass, which learned potentials quenched from the melt and DFT then relaxed. One cell's values scatter about the glass's. Springs hindered gas molecules from forming while it was hot, and where there is Si they also hinder any O from bonding to C or H. The density is an input. So fast a quench leaves far more dangling bonds than a real film has, and the composition may really crystallise or unmix. VASP then calculated the cells in r²SCAN+rVV10 at one k-point, without spin. A cell counts as relaxed if no force is over 0.15 eV/Å. A learned potential proposes how the ions follow a strain or a field, and directions in which it slides are pinned. That can leave one cell's modulus a fifth too high. The moduli are Voigt's averages, an upper bound. Neighbours are counted within 0.4 Å of the sum of their covalent radii but not across four-membered rings, and their means are over the atoms other than hydrogen. The mean bond length averages each kind of bond's median, and leaves out bonds to hydrogen. The formation energy is from the elements' crystals and molecules, whose runs had their own cutoff and k-meshes, with no correction. The electrons' responses are plain r²SCAN's. The spectrum is of independent electrons on a finer mesh, with the empty bands raised by HSE06's shift. The index is at 633 nm, from ε∞ in a finite field, with that spectrum's dispersion. A defect's absorption can pull a cell's index below √ε∞.", "check_against_measurements": {"summary": "Against measurements on deposited films, at their measured densities, this method's mean error, and its root-mean-square error in a change, were: Young's modulus 15% high and 31% (9 cases, and 4 with no value); index 31% high and 76% (10 cases, and 7 with no value); dielectric constant κ 4% low and 23% (13 cases, and 1 with no value). Over amorphous materials of all sorts, they were 1% high and 2% for 50 bond lengths, and 1% high and 13% for 53 coordination numbers. The index did no better than predicting no change. No formation energy or thermal conductivity was compared.", "properties": {"Young's modulus": {"bar": "missed, with an error in a change of 31%, against a bar of 22% and 143% for predicting no change", "least_change_taken_as_resolved": "37%"}, "dielectric constant κ": {"bar": "missed, with an error in a change of 23%, against a bar of 15% and 40% for predicting no change", "least_change_taken_as_resolved": "27%"}, "mean bond length": {"bar": "missed, with an error in a change of 2.7% among films, against a bar of 2% and 22% for predicting no change", "least_change_taken_as_resolved": "4%"}, "mean coordination number": {"bar": "missed, with an error in a change of 13% (15% among films), against a bar of 10% and 69% for predicting no change", "least_change_taken_as_resolved": "17%"}}, "failed": {"refractive index": "an error in a change of 76%, against a bar of 3.5% and 18% for predicting no change"}}, "atoms_in_the_cell": {"C": 13, "H": 6, "Si": 85}, "density_g_per_cm3": 2.336, "youngs_modulus_gpa": 127.915, "mean_coordination": 3.99, "mean_bond_length_angstrom": 2.247, "formation_energy_ev_per_atom": 0.222, "pressure_gpa": -1.698, "bulk_modulus_gpa": 79.386, "shear_modulus_gpa": 51.937, "failures": [], "structure_from_the_learned_potential": {"cubic_cell_side_angstrom": 12.192, "positions_angstrom": {"C": [[8.86, 9.364, 8.994], [9.847, 8.301, 6.262], [8.727, 2.797, 2.606], [0.749, 11.101, 5.655], [10.993, 0.63, 3.88], [7.702, 10.129, 5.103], [8.566, 11.756, 2.468], [10.529, 9.87, 3.792], [10.073, 11.27, 6.601], [8.567, 7.647, 3.432], [11.859, 9.01, 8.056], [8.172, 1.007, 5.046], [7.334, 11.889, 7.827]], "H": [[6.827, 9.694, 2.536], [8.76, 3.967, 9.57], [4.458, 8.703, 3.006], [1.0, 1.684, 2.85], [1.128, 1.382, 8.599], [8.712, 8.876, 11.634]], "Si": [[2.074, 7.418, 10.631], [5.918, 0.445, 10.983], [8.75, 7.415, 9.283], [4.06, 2.446, 10.775], [6.366, 2.703, 11.458], [8.28, 11.652, 6.144], [7.382, 6.22, 3.863], [2.807, 4.236, 0.88], [3.91, 7.421, 2.452], [0.099, 0.54, 2.442], [2.154, 3.807, 7.535], [0.262, 0.044, 8.787], [4.821, 0.28, 5.603], [6.72, 6.975, 10.419], [11.15, 11.235, 4.96], [9.138, 8.944, 4.687], [6.413, 9.191, 6.194], [3.239, 1.167, 4.193], [2.53, 1.995, 0.377], [10.582, 2.533, 6.777], [0.812, 11.647, 10.903], [10.563, 6.495, 10.616], [9.741, 10.359, 2.116], [1.709, 11.037, 2.454], [11.689, 7.818, 6.561], [9.65, 5.866, 0.692], [10.106, 3.528, 1.422], [6.945, 2.344, 1.962], [7.482, 0.217, 1.087], [7.112, 10.042, 8.41], [6.482, 0.933, 4.132], [1.801, 4.554, 2.922], [6.604, 3.072, 7.414], [6.823, 6.776, 6.036], [7.164, 10.948, 3.49], [5.483, 5.128, 6.99], [11.792, 2.046, 4.833], [1.402, 0.72, 5.588], [5.814, 6.04, 2.138], [3.285, 4.294, 9.579], [7.379, 6.697, 0.495], [1.751, 5.136, 11.077], [5.24, 11.666, 0.824], [2.443, 1.45, 7.563], [9.213, 1.04, 3.461], [10.615, 5.211, 4.388], [4.992, 3.863, 2.046], [10.094, 9.608, 7.577], [4.306, 9.919, 11.791], [5.613, 9.014, 10.065], [3.778, 7.889, 9.064], [7.662, 2.951, 9.474], [8.979, 6.793, 7.035], [8.36, 2.699, 5.902], [0.857, 10.405, 7.455], [2.55, 6.395, 4.154], [11.708, 4.403, 10.368], [3.468, 4.863, 5.792], [10.995, 5.625, 6.684], [10.432, 0.492, 7.819], [8.469, 0.754, 9.047], [2.758, 8.336, 0.513], [11.849, 3.734, 3.186], [0.292, 1.247, 0.13], [10.697, 2.544, 11.538], [3.047, 9.822, 7.981], [3.604, 3.428, 3.95], [4.102, 0.683, 9.249], [8.101, 8.563, 1.885], [3.009, 10.992, 10.127], [8.237, 11.979, 11.125], [10.176, 6.863, 2.797], [11.979, 4.001, 7.996], [9.28, 9.954, 10.772], [11.73, 8.557, 3.085], [4.201, 10.229, 5.938], [8.566, 4.113, 4.043], [4.958, 5.866, 9.114], [0.716, 9.329, 1.201], [3.392, 0.4, 1.929], [5.792, 0.826, 7.623], [1.046, 8.042, 4.776], [2.056, 10.123, 4.661], [12.152, 8.244, 9.86], [11.615, 9.872, 11.436]]}}, "structure_relaxed_by_dft": {"cubic_cell_side_angstrom": 12.192, "positions_angstrom": {"C": [[8.871, 9.453, 9.068], [9.83, 8.311, 6.278], [8.721, 2.761, 2.678], [0.749, 11.091, 5.655], [10.981, 0.577, 3.861], [7.69, 10.125, 5.114], [8.506, 11.707, 2.446], [10.524, 9.852, 3.787], [10.07, 11.26, 6.625], [8.57, 7.629, 3.444], [11.854, 8.991, 8.081], [8.183, 0.976, 5.074], [7.295, 11.892, 7.839]], "H": [[6.412, 9.915, 2.649], [8.75, 3.97, 9.492], [4.479, 8.693, 3.005], [0.993, 1.588, 2.839], [1.109, 1.402, 8.637], [8.442, 9.561, 11.712]], "Si": [[2.079, 7.324, 10.638], [5.971, 0.767, 10.893], [8.759, 7.473, 9.338], [3.994, 2.364, 10.741], [6.262, 3.024, 11.414], [8.281, 11.63, 6.159], [7.394, 6.199, 3.873], [2.795, 4.2, 0.878], [3.95, 7.404, 2.445], [0.099, 0.424, 2.448], [2.162, 3.81, 7.496], [0.239, 0.053, 8.782], [4.758, 0.286, 5.61], [6.715, 6.961, 10.422], [11.138, 11.196, 4.966], [9.133, 8.948, 4.688], [6.42, 9.178, 6.219], [3.218, 1.167, 4.17], [2.522, 1.958, 0.394], [10.567, 2.516, 6.755], [0.828, 11.556, 10.87], [10.567, 6.445, 10.612], [9.873, 10.46, 2.039], [1.762, 10.975, 2.44], [11.679, 7.823, 6.559], [9.66, 5.817, 0.691], [10.059, 3.463, 1.479], [6.892, 2.259, 2.188], [7.517, 0.286, 1.037], [7.094, 10.053, 8.445], [6.472, 0.868, 4.19], [1.799, 4.532, 2.917], [6.556, 3.075, 7.35], [6.842, 6.765, 6.054], [7.128, 10.934, 3.496], [5.462, 5.127, 6.963], [11.754, 2.022, 4.809], [1.372, 0.719, 5.561], [5.845, 6.014, 2.145], [3.294, 4.248, 9.548], [7.4, 6.659, 0.486], [1.722, 5.03, 11.073], [5.284, 11.792, 0.624], [2.42, 1.443, 7.518], [9.197, 0.974, 3.478], [10.613, 5.184, 4.386], [5.046, 3.835, 1.979], [10.081, 9.613, 7.606], [4.34, 9.929, 11.776], [5.596, 8.988, 10.054], [3.764, 7.841, 9.06], [7.561, 3.04, 9.409], [8.973, 6.812, 7.084], [8.347, 2.674, 5.918], [0.843, 10.394, 7.466], [2.536, 6.389, 4.126], [11.627, 4.271, 10.317], [3.475, 4.863, 5.748], [10.977, 5.634, 6.696], [10.392, 0.5, 7.838], [8.348, 0.807, 9.057], [2.814, 8.287, 0.502], [11.851, 3.704, 3.166], [0.353, 1.089, 0.167], [10.677, 2.309, 11.656], [3.021, 9.767, 7.975], [3.617, 3.424, 3.909], [4.044, 0.638, 9.165], [8.394, 8.457, 1.792], [3.02, 10.946, 10.101], [8.959, 0.373, 11.264], [10.217, 6.856, 2.8], [11.98, 3.967, 7.952], [9.407, 10.248, 10.792], [11.754, 8.558, 3.107], [4.203, 10.213, 5.951], [8.557, 4.099, 4.078], [4.975, 5.835, 9.106], [0.768, 9.266, 1.198], [3.441, 0.365, 1.918], [5.751, 0.826, 7.604], [1.055, 8.033, 4.798], [2.071, 10.106, 4.672], [12.18, 8.188, 9.868], [11.644, 9.774, 11.474]]}}, "run_times": ["melt and quenches on learned NEPs in LAMMPS, and an anneal on PET-MAD-S 1.6, 6 runs (102 to 108 atoms): 5,771 to 8,025 s each on 4 vCPUs (AMD EPYC).", "r²SCAN+rVV10 relaxation in VASP, 6 runs (102 to 108 atoms): 440 to 1,539 s each on 16 vCPUs (AMD EPYC).", "r²SCAN response to a field in VASP, 2 runs (102 to 104 atoms): 1,753 to 2,241 s each on 16 vCPUs (AMD EPYC).", "r²SCAN+rVV10 force constants in VASP, 2 runs (102 to 104 atoms): 804 to 1,082 s each on 16 vCPUs (AMD EPYC).", "r²SCAN+rVV10 elastic constants in VASP, 6 runs (102 to 108 atoms): 709 to 1,501 s each on 16 vCPUs (AMD EPYC, Intel Xeon).", "HSE06 levels in VASP, 4 runs (102 to 104 atoms): 110 to 150 s each on 16 vCPUs (AMD EPYC).", "r²SCAN optical spectrum in VASP, 4 runs (102 to 104 atoms): 602 to 1,477 s each on 16 vCPUs (AMD EPYC).", "r²SCAN response to a field in VASP, with no result, 2 runs: 87 to 91 s each on 16 vCPUs (AMD EPYC)."]}